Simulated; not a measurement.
{"formula": "Ni2SiO4", "space_group": "Fd-3m", "property": "core-level binding energy in X-ray photoemission", "of": {"line": "Si 2p3/2"}, "method": {"name": "HSE06 without the valence electrons' spin–orbit coupling, with a core electron taken out of one atom in a supercell of 112 atoms, and the valence electrons relaxed (ΔSCF)", "program": "dft", "known_error": "In our tests without moments, this calculation in HSE06 missed 25 measured lines of B to Ti by 0.45 eV on average, mostly on the low side."}, "notes": ["The spins were started in the crystal's antiferromagnetic order, but without its U.", "Counted from the valence band's top, an energy tells as much of that top as of the atom's charge, and a spectrum that is counted from the Fermi level would lie higher.", "The energies are the calculation's own, with no measured line to set their scale. In the supercell, the DFT code's search for a lower state of the electrons was off. Satellites, vibrations and surfaces are left out.", "The remaining notes are on the crystal's structure and ground state.", "The measured crystal that matches it was made under high pressure, and may be only metastable at normal pressure.", "In our tests on oxides of divalent Mn or Ni, the gap in r²SCAN with a U was mostly too narrow, by up to 1.8 eV.", "r²SCAN+U can choose the wrong magnetic order, or give one to a crystal that really has none."], "values": {"binding_energy_from_the_valence_band_top_eV": 99.36, "counted_from": "the valence band's top"}, "structure": {"origin_choice": 2, "cell": {"a": 8.057}, "sites": [["Ni", "16c", 0, 0, 0], ["Si", "8b", 0.375, 0.375, 0.375], ["O", "32e", 0.2563, 0.2563, 0.2563]], "relaxed_in": "r²SCAN+U (U = 2.4 eV on Ni)", "starting_structure": "a measured one from the Crystallography Open Database"}, "ground_state": {"method": "r²SCAN+U", "program": "dft", "energy_above_hull_meV_per_atom": 0, "magnetic_order": "antiferromagnetic"}, "notes_on_the_results": {"notes": ["The same calculation in plain r²SCAN gives 102.21 eV. Part of that difference is the core's own, and alike in all of the element's crystals.", "The hole leaves the supercell charged. The DFT code adds 0.49 eV for its periodic images, with the electrons' permittivity of 4.2 that it gives in PBEsol+U."]}, "run_times": {"this_property": ["HSE06 single point (28 atoms, 16 k-points, spin-polarised): 2.3 min on 16 vCPUs (AMD EPYC).", "PBEsol+U DFPT permittivity and Born charges with their ground state (28 atoms, 36 k-points, 144-point k-mesh for the field's response in a reduced basis, spin-polarised): 2.4 min on 16 vCPUs (AMD EPYC).", "pydefect, image-charge correction: 2 s on 4 vCPUs (Intel Xeon).", "HSE06 ΔSCF core-level binding energy from a ground state and a core-hole run (112 atoms, 4 k-points, spin-polarised): 28 min on 32 vCPUs (AMD EPYC).", "r²SCAN+U single point (28 atoms, 16 k-points, spin-polarised): 23 s on 4 vCPUs (AMD EPYC).", "r²SCAN single point (28 atoms, 16 k-points, spin-polarised): 19 s on 4 vCPUs (AMD EPYC).", "r²SCAN ΔSCF core-level binding energy from a ground state and a core-hole run (112 atoms, 4 k-points, spin-polarised): 2.2 min on 16 vCPUs (AMD EPYC).", "Together these used 17 vCPU-hours."]}}